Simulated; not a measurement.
{"formula": "Ba2Au3Zn4Sn", "space_group": "P-4m2", "property": "Mössbauer parameters", "of": {"nucleus": "197Au"}, "method": {"name": "r²SCAN", "program": "dft", "known_error": "Those of linear gold(I) were 11 to 38% too small, and those of square-planar gold(III) up to 1.9 mm/s off, most of all where the measured one is near zero."}, "notes": ["Spin–orbit coupling is left out, which can move the gradients at and beside Au and Sn. In our tests it moved some heavy elements' by next to nothing, and Bi's in Bi₂Se₃ by over half.", "The line was fitted to shifts from −1.47 to +2.45 mm/s, so one outside that range may be further off."], "structure": {"cell": {"a": 4.636, "c": 10.806}, "sites": [["Ba", "2g", 0, 0.5, 0.2546], ["Au", "1a", 0, 0, 0], ["Au", "2g", 0, 0.5, 0.6188], ["Zn", "1c", 0.5, 0.5, 0.5], ["Zn", "1d", 0, 0, 0.5], ["Zn", "2g", 0, 0.5, 0.8637], ["Sn", "1b", 0.5, 0.5, 0]], "relaxed_in": "r²SCAN", "starting_structure": "a calculated one from the Alexandria database"}, "values": {"sites": {"Au1": {"isomer_shift_mm_per_s": null, "quadrupole_splitting_mm_per_s": 1.29, "Vzz_1e21_V_per_m2": 12.1, "asymmetry": 0, "Vzz_axis": "along c"}, "Au2": {"isomer_shift_mm_per_s": null, "quadrupole_splitting_mm_per_s": -1.74, "Vzz_1e21_V_per_m2": -16.3, "asymmetry": 0.17, "Vzz_axis": "along c (towards a neighbouring Zn)"}}}, "ground_state": {"method": "r²SCAN", "program": "dft", "energy_above_hull_meV_per_atom": 44, "magnetic_order": "none"}, "notes_on_the_results": {"notes": ["The parameters are for atoms at rest. Velocities are for the γ ray of 77.3 keV. The splitting has the sign of eQVzz, for the ground level's tabulated quadrupole moment Q of +547 mb (Stone, IAEA, INDC(NDS)-0833, 2021). A site's number counts its element's sites in the structure's order.", "At Au1 the isomer shift comes out as +3.76 mm/s.", "At Au2 the isomer shift comes out as +5.16 mm/s.", "By Löwdin's projections in the DFT code, Au1's d orbitals hold 9.75 electrons, and dxy + dx²−y² − (dxz + dyz)/2 − dz² is +0.01, with z along the axis of Vzz; Au2's d orbitals hold 9.75 electrons, and dxy + dx²−y² − (dxz + dyz)/2 − dz² is −0.01, with z along the axis of Vzz. These counts move charge from anions to cations, so they compare only between sites with like neighbours, and to about 0.03 electron. A positive imbalance makes Vzz more positive, but uneven p orbitals, which aren't counted, often outweigh it.", "The isomer shift is against a source in Pt, from the density at the nucleus by a straight line that is fitted to the measured shifts of 12 sites. It misses those by nearly a fifth of their range, so the shift isn't given as a value."]}, "run_times": {"this_property": ["r²SCAN single point with electric field gradients (10 atoms, 1,620 k-points): 5.2 min on 4 vCPUs (Intel Xeon).", "r²SCAN single point with electric field gradients on a coarser k-mesh as a check (10 atoms, 784 k-points): 69 s on 4 vCPUs (Intel Xeon).", "r²SCAN single point (10 atoms, 384 k-points): 53 s on 4 vCPUs (AMD EPYC).", "Together these used 29 vCPU-minutes."]}}